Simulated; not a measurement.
{"formula": "La3Ru2Zn", "space_group": "P4/mmm", "property": "optical response and colour of a metal", "method": {"name": "r²SCAN", "program": "dft", "known_error": "In our tests on 21 metals, its reflectance near 633 nm missed the measured one by 4 percentage points in the median, but by 19 to 28 in copper, TiN and AuAl₂, and in an earlier test by 38 in VN."}, "notes": ["The spectrum is that of independent particles, without local fields or spin–orbit coupling. The free electrons' damping isn't calculated, but taken as 0.1 eV. The transitions between bands are smeared by 0.1 eV, and their lifetimes, which would smooth peaks and dips, are left out.", "A reflectance is a flat surface's at normal incidence, and the colour is that of its mirror reflection in daylight. They and ε are means over polarisations. The film is free-standing and has that mean ε, and the sunlight is AM1.5G. The sphere is far smaller than the wavelength, and a value for a range is a mean over photon energy.", "r²SCAN misplaces the f levels of La, so the transitions from or to them are unreliable.", "The lowest plasmon is taken as the first energy at which ε₁ rises through zero with an ε₂ under 2, or under 5 if that zero is sharp. The strongest peak of energy loss can lie far higher. Over 8 eV ε₁ often grazes zero, so the plasmon can be many eV wide, and another zero could have counted. Its energy hasn't been tested against measurement."], "structure": {"cell": {"a": 3.563, "c": 11.278}, "sites": [["La", "1a", 0, 0, 0], ["La", "2g", 0, 0, 0.314], ["Ru", "2h", 0.5, 0.5, 0.1655], ["Zn", "1d", 0.5, 0.5, 0.5]], "relaxed_in": "r²SCAN", "starting_structure": "a calculated one from the Alexandria database"}, "values": {"unscreened_plasma_energy_of_free_electrons_eV": 4.32, "least_unscreened_plasma_energy_over_polarisations_eV": 3.15, "polarisation_of_plasmon_and_onset": "across c", "lowest_plasmon_eV": 11.01, "interband_onset_eV": null, "reflectance_percent": {"450 nm": 55, "550 nm": 55, "633 nm": 56, "650 nm": 56}, "permittivity_at_633_nm": {"ε1": 0.57, "ε2": 24}, "interband_ε2": {"0.5 eV": 32, "0.75 eV": 32, "1 eV": 39, "1.25 eV": 33, "1.5 eV": 27, "2 eV": 24, "3 eV": 15, "5 eV": 8.6}, "colour_CIELAB": {"L*": 80, "a*": 0, "b*": 1, "C*": 1}, "sunlight_absorbed_by_an_opaque_piece_percent": 41, "daylight_through_a_10_nm_film_percent": 20, "width_of_hyperbolic_range_eV": 0.0, "absorption_of_a_small_sphere_in_water_um2_per_um3": {"400 to 700 nm": 13, "700 to 1350 nm": 4.7}, "mean_interband_ε2_from_800_to_2500_nm": 33}, "ground_state": {"method": "r²SCAN", "program": "dft", "energy_above_hull_meV_per_atom": 182, "magnetic_order": "none"}, "notes_on_the_results": {"notes": ["The free electrons' plasma energy is 4.32 eV (4.8 across c and 3.1 along c). The plasmon is given for light polarised across c, where the crystal conducts best. That polarisation's ε₁ first rises through zero at 1.35 eV, but with an ε₂ of 24 that is too damped to count as a plasmon. The lowest zero that is sharp, or has little loss, is the plasmon at 11.01 eV.", "For light polarised across c, the ε₂ of the transitions between bands is already over 1 at 0.3 eV, the lowest energy that is looked at, so no onset is given. A clear window, in which it stays under 1 just above the plasmon, is looked for only where the plasmon lies under 5 eV.", "At 633 nm, depending on the polarisation, it reflects 57% across c and 54% along c, a contrast of 2 points by the unrounded values.", "The absorption of a small sphere of it in water has no strong, clear peak between 0.5 and 5 eV, but rises to 61 μm² per μm³ by 5 eV. The sphere's plasmon needs ε₁ near −3.5 and a small ε₂.", "From 0.52 eV to 1.31 eV, ε₁ is negative for one polarisation and positive for another, and that is the widest of several such stretches. But to count as hyperbolic it has to be larger in size than ε₂ in both, and no such range is 0.05 eV wide. Within that stretch it comes nearest at 0.63 eV, where ε is −30 + 49i across c and 15 + 24i along c."]}, "run_times": {"this_property": ["r²SCAN single point with independent-particle optics (6 atoms, 432 k-points, 127 bands, k·p interpolation between the k-points): 3.0 min on 4 vCPUs (Intel Xeon)."]}}